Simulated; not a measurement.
{"formula": "CuScO2", "space_group": "R-3m", "property": "Seebeck coefficient against doping and temperature", "of": {"carriers": "holes"}, "method": {"name": "Boltzmann equation at a constant relaxation time, on r²SCAN's bands with spin–orbit coupling", "program": "The DFT code and BoltzTraP2 26.3.1", "known_error": "In our only tests with gaps over 1 eV in r²SCAN, on three oxides and TiCoSb, whose gaps reach 2.2 eV, it fell short of all 14 measured coefficients, typically by a third."}, "notes": ["BoltzTraP2 interpolated the bands from 450 k-points that symmetry leaves distinct, and misses further points near the edges by about 1 meV.", "Each mass is that of one parabolic band with as many holes and the same conductivity or Seebeck coefficient.", "The values without an axis are for grains of all orientations side by side.", "While one sign of carrier conducts, the coefficient depends on how the relaxation time changes with energy, and not on its length. The second set of values has scattering in proportion to the density of states, which in doped crystals missed measurements by more, nearly always falling short, and sometimes had the wrong sign.", "Doping only moves the Fermi level in the static crystal's bands, which is crude at 10²¹ per cm³. Phonon drag and polarons are left out, and whether the crystal can be so doped or so heated isn't calculated.", "The remaining notes are on the crystal's structure and ground state.", "r²SCAN binds monovalent Cu in oxides too weakly against divalent Cu and the metal, by about 0.1 eV for each Cu atom in our test against measurement. So it makes Cu₂O unstable against CuO and Cu, though the real one is stable.", "r²SCAN puts Cu's and Ag's filled d levels too high, so such a compound's gap is typically 0.8 to 1.5 eV too narrow, and can close."], "caution": "Some of these results are doubtful; see the notes after them.", "structure": {"cell": {"a": 3.216, "c": 17.031}, "sites": [["Cu", "3a", 0, 0, 0], ["Sc", "3b", 0, 0, 0.5], ["O", "6c", 0, 0, 0.107]], "relaxed_in": "r²SCAN", "starting_structure": "a measured one from the Crystallography Open Database"}, "values": {"net_doping_per_cm3": [1e+18, 1e+19, 1e+20, 1e+21], "seebeck_coefficient_microvolt_per_K": {"300 K": [797, 598, 400, 206], "600 K": [854, 655, 457, 258], "900 K": [878, 679, 481, 281]}, "seebeck_coefficient_with_scattering_by_density_of_states_microvolt_per_K": {"300 K": [775, 577, 381, 201], "600 K": [877, 679, 481, 287], "900 K": [910, 711, 513, 314]}, "seebeck_coefficient_by_axis_microvolt_per_K": {"a": {"300 K": [802, 604, 406, 211], "600 K": [858, 660, 461, 262], "900 K": [880, 682, 484, 284]}, "c": {"300 K": [760, 561, 363, 167], "600 K": [810, 611, 413, 214], "900 K": [843, 645, 446, 248]}}, "conductivity_over_relaxation_time_1e18_per_ohm_m_s": {"300 K": [0.013, 0.13, 1.3, 12], "600 K": [0.011, 0.11, 1.1, 11], "900 K": [0.01, 0.1, 1.0, 10]}, "conductivity_over_relaxation_time_by_axis_1e18_per_ohm_m_s": {"a": {"300 K": [0.017, 0.17, 1.6, 16], "600 K": [0.015, 0.15, 1.5, 15], "900 K": [0.014, 0.14, 1.4, 14]}, "c": {"300 K": [0.0049, 0.048, 0.48, 4.2], "600 K": [0.003, 0.03, 0.3, 2.8], "900 K": [0.0024, 0.024, 0.23, 2.2]}}, "fermi_level_below_the_valence_band_top_eV": {"300 K": [-0.18, -0.12, -0.06, 0.0], "600 K": [-0.41, -0.29, -0.17, -0.05], "900 K": [-0.65, -0.47, -0.29, -0.1]}, "conductivity_mass_in_electron_masses": {"300 K": [2.2, 2.2, 2.2, 2.4], "600 K": [2.5, 2.5, 2.5, 2.6], "900 K": [2.7, 2.7, 2.7, 2.7]}, "seebeck_mass_in_electron_masses": {"300 K": [10, 10, 10, 10], "600 K": [8.1, 8.1, 8.1, 7.8], "900 K": [6.5, 6.5, 6.5, 6.3]}, "highest_power_factor_over_relaxation_time_1e10_W_per_m_K2_s": {"300 K": 51, "600 K": 73, "900 K": 82}, "doping_at_that_power_factor_per_cm3": {"300 K": 1e+21, "600 K": 1e+21, "900 K": 1e+21}, "seebeck_coefficient_at_that_power_factor_microvolt_per_K": {"300 K": 206, "600 K": 258, "900 K": 281}, "gap_of_these_bands_eV": 2.45}, "ground_state": {"method": "r²SCAN", "program": "dft", "energy_above_hull_meV_per_atom": 12, "magnetic_order": "none"}, "notes_on_the_results": {"notes": ["The bands have a gap of 2.45 eV, against a gap of 2.47 eV without spin–orbit coupling.", "Within 0.3 eV of their top, the valence bands have maxima at the zone-boundary point k = (0.5, 0, 0.5) (3 valleys). Here k is in the reciprocal axes of the conventional cell. Valleys with a barrier of under 15 meV between them count as one.", "The highest power factor is sought among the dopings of 10¹⁷ to 10²¹ per cm³ that give the coefficient the carriers' own sign, and leave the Fermi level within 0.5 eV of the gap. At 300, 600 and 900 K it is still rising at one of those limits."]}, "run_times": {"this_property": ["r²SCAN+SOC single point with band energies, 2 runs (4 atoms, 196 k-points): 12 s (bands at 98 k-points) and 15 s (bands at 112 k-points) on 4 vCPUs (AMD EPYC).", "r²SCAN+SOC single point with band energies (4 atoms, 196 k-points, bands at 276 k-points): 9 s on 16 vCPUs (AMD EPYC).", "BoltzTraP2, band interpolation and Boltzmann transport (4 atoms, 6 bands, 450 irreducible k-points): 10 s on 4 vCPUs (AMD EPYC).", "BoltzTraP2, band interpolation and search for valleys (4 atoms, 6 bands, 450 irreducible k-points): 5 s on 4 vCPUs (AMD EPYC).", "Together these used 5.2 vCPU-minutes."]}}